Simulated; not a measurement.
{"material": "amorphous Si₅₉Ge₄₁ oxide", "family": "silicate glasses and oxynitrides", "design": {"base": "Si", "second": "Ge", "second_percent": 41, "third": null, "third_percent": 0, "fourth": null, "fourth_percent": 0, "nitrogen": 0}, "nominal_atomic_percent": {"Ge": 13.67, "O": 66.67, "Si": 19.67}, "method": "One cell of this glass, which learned potentials quenched from the melt and DFT then relaxed. One cell's values scatter about the glass's. Springs kept the hot anions from pairing. So fast a quench leaves more disorder than a real glass has, and the composition may really crystallise or unmix. VASP then calculated the cells in r²SCAN+rVV10 at one k-point, without spin. A cell counts as relaxed if no force is over 0.15 eV/Å. A learned potential proposes how the ions follow a strain or a field, and directions in which it slides are pinned. That can leave one cell's modulus a fifth too high. The moduli are Voigt's averages, an upper bound. Neighbours are counted within 1.32 times the cation's usual distance to its three nearest anions, and their means are over the cations. The mean bond length averages each kind of bond's median. The formation energy is from the elements' crystals and molecules, whose runs had their own cutoff and k-meshes, with no correction. The electrons' responses are plain r²SCAN's. The spectrum is of independent electrons on a finer mesh, with the empty bands raised by HSE06's shift. Tauc's line is fitted where α is 30,000 to 200,000 per cm, and no gap is given where it ends well below the cells' lowest transitions. The index is at 633 nm, from ε∞ in a finite field, with that spectrum's dispersion.", "check_against_measurements": {"summary": "Against measurements on dense films and bulk glasses of oxides and oxynitrides, this method's mean error, and its root-mean-square error in a change, were: density 1% low and 5% (45 cases); Young's modulus 18% low and 21% (29 cases); index 1% high and 3% (34 cases); dielectric constant κ 3% low and 37% (76 cases); Tauc gap 13% low and 23% (31 cases, and 1 with no value). Over amorphous materials of all sorts, they were 1% high and 2% for 50 bond lengths, and 1% high and 13% for 53 coordination numbers. No formation energy or thermal conductivity was compared.", "properties": {"density": {"bar": "met", "least_change_taken_as_resolved": "12%"}, "Young's modulus": {"bar": "missed, with an error in a change of 21% (23% among films), against a bar of 11% and 64% for predicting no change", "least_change_taken_as_resolved": "26%"}, "refractive index": {"bar": "missed, with an error in a change of 4.1% among films, against a bar of 3.5% and 19% for predicting no change", "least_change_taken_as_resolved": "7%"}, "dielectric constant κ": {"bar": "missed, with an error in a change of 37% (45% among films), against a bar of 15% and 90% for predicting no change", "least_change_taken_as_resolved": "57%"}, "Tauc gap": {"bar": "missed, with an error in a change of 23%, against a bar of 9% and 39% for predicting no change", "least_change_taken_as_resolved": "26%"}, "mean bond length": {"bar": "missed, with an error in a change of 2.7% among films, against a bar of 2% and 22% for predicting no change", "least_change_taken_as_resolved": "4%"}, "mean coordination number": {"bar": "missed, with an error in a change of 13% (15% among films), against a bar of 10% and 69% for predicting no change", "least_change_taken_as_resolved": "17%"}}}, "atoms_in_the_cell": {"Ge": 14, "O": 68, "Si": 20}, "density_g_per_cm3": 2.832, "youngs_modulus_gpa": 56.764, "mean_coordination": 4.059, "mean_bond_length_angstrom": 1.674, "formation_energy_ev_per_atom": -2.451, "static_dielectric_constant": 4.533, "refractive_index": 1.529, "tauc_gap_ev": 5.769, "bulk_modulus_gpa": 27.128, "shear_modulus_gpa": 24.653, "electronic_dielectric_constant": 2.305, "hse06_gap_between_levels_at_gamma_ev": 5.186, "failures": [], "structure_from_the_learned_potential": {"cubic_cell_side_angstrom": 11.69, "positions_angstrom": {"Ge": [[1.049, 8.104, 3.779], [11.414, 2.183, 10.711], [7.885, 0.911, 6.805], [1.879, 3.356, 1.058], [6.127, 1.883, 0.918], [2.761, 6.393, 6.051], [0.098, 3.059, 7.669], [3.628, 8.47, 10.191], [2.81, 4.375, 3.825], [11.026, 1.251, 3.487], [9.752, 7.561, 3.253], [1.153, 7.02, 8.705], [10.299, 5.068, 9.516], [4.364, 3.97, 10.952]], "O": [[7.864, 2.195, 0.952], [5.229, 7.908, 10.615], [11.657, 8.204, 9.25], [4.051, 9.312, 2.169], [3.607, 2.888, 4.298], [9.907, 1.451, 11.121], [5.994, 0.136, 0.862], [9.025, 0.127, 7.835], [9.379, 7.021, 1.644], [8.75, 4.57, 8.768], [10.959, 3.272, 9.328], [3.612, 0.58, 3.038], [3.355, 3.729, 9.585], [1.77, 3.264, 7.617], [11.686, 1.343, 7.424], [1.57, 8.333, 2.103], [0.242, 5.499, 8.957], [2.089, 11.402, 8.143], [9.243, 9.345, 8.629], [2.583, 7.152, 9.706], [5.585, 10.1, 4.171], [1.028, 1.008, 3.271], [11.351, 7.009, 3.683], [8.689, 2.208, 5.999], [5.399, 2.596, 11.215], [3.214, 4.32, 0.52], [7.493, 6.731, 11.517], [5.346, 2.501, 2.347], [11.313, 10.752, 8.422], [1.943, 10.838, 1.607], [10.678, 3.919, 6.674], [2.308, 1.669, 1.042], [4.466, 11.656, 7.011], [9.525, 6.815, 8.67], [4.349, 0.755, 9.216], [0.406, 3.366, 0.087], [7.363, 11.325, 5.746], [2.815, 9.174, 11.544], [5.437, 5.298, 10.812], [2.414, 7.579, 4.646], [8.576, 11.32, 0.869], [4.491, 6.646, 5.647], [1.547, 7.282, 7.048], [10.251, 1.455, 1.953], [0.42, 9.627, 4.448], [8.936, 4.479, 4.783], [7.867, 6.002, 6.651], [10.087, 9.871, 6.195], [6.859, 6.563, 8.988], [9.631, 8.141, 10.953], [8.525, 7.011, 4.332], [5.628, 7.569, 3.352], [2.003, 4.993, 5.215], [10.339, 11.661, 4.408], [9.915, 5.534, 11.167], [4.09, 5.437, 3.275], [0.75, 1.013, 9.955], [5.562, 1.118, 4.628], [6.585, 1.56, 7.749], [1.562, 4.021, 2.63], [9.665, 9.291, 3.54], [3.9, 9.691, 8.958], [3.338, 5.365, 7.51], [10.812, 2.693, 4.404], [4.316, 2.771, 7.367], [6.464, 5.393, 4.487], [6.679, 9.477, 1.844], [7.369, 11.674, 3.119]], "Si": [[10.058, 8.211, 9.404], [3.666, 11.178, 8.388], [9.088, 6.843, 0.087], [7.176, 11.002, 1.646], [8.128, 5.978, 8.21], [7.931, 5.708, 5.051], [10.569, 10.082, 4.65], [6.231, 6.642, 10.498], [0.647, 0.284, 8.486], [9.754, 3.283, 5.463], [3.242, 3.851, 7.971], [6.433, 11.448, 4.437], [2.207, 0.581, 2.251], [9.127, 1.173, 0.837], [2.618, 9.373, 1.445], [5.122, 6.288, 4.209], [4.537, 1.8, 3.581], [5.461, 9.088, 2.898], [4.983, 1.357, 7.791], [9.904, 10.479, 7.681]]}}, "structure_relaxed_by_dft": {"cubic_cell_side_angstrom": 11.606, "positions_angstrom": {"Ge": [[1.038, 8.051, 3.75], [11.349, 2.129, 10.597], [7.876, 0.933, 6.784], [1.818, 3.356, 1.053], [6.103, 1.903, 0.922], [2.713, 6.371, 6.03], [0.114, 3.019, 7.56], [3.637, 8.426, 10.124], [2.715, 4.348, 3.821], [10.978, 1.263, 3.445], [9.66, 7.501, 3.256], [1.169, 6.949, 8.673], [10.239, 4.991, 9.433], [4.275, 3.94, 10.877]], "O": [[7.845, 2.193, 0.939], [5.234, 7.896, 10.594], [11.579, 8.105, 9.271], [3.989, 9.241, 2.175], [3.545, 2.874, 4.29], [9.839, 1.39, 10.98], [5.943, 0.154, 0.867], [9.019, 0.14, 7.8], [9.319, 6.895, 1.668], [8.661, 4.501, 8.719], [10.88, 3.207, 9.211], [3.638, 0.595, 2.975], [3.206, 3.648, 9.559], [1.801, 3.133, 7.475], [11.59, 1.3, 7.301], [1.523, 8.233, 2.055], [0.286, 5.408, 8.894], [2.119, 11.321, 8.002], [9.175, 9.259, 8.572], [2.602, 7.088, 9.678], [5.542, 10.041, 4.164], [1.071, 1.033, 3.292], [11.252, 6.951, 3.728], [8.633, 2.23, 5.931], [5.373, 2.611, 11.13], [3.173, 4.326, 0.563], [7.405, 6.562, 11.503], [5.338, 2.551, 2.353], [11.288, 10.613, 8.323], [1.891, 10.758, 1.622], [10.614, 3.936, 6.604], [2.261, 1.665, 1.009], [4.514, 0.018, 6.96], [9.489, 6.728, 8.571], [4.324, 0.776, 9.175], [0.372, 3.355, 0.048], [7.335, 11.255, 5.739], [2.79, 9.152, 11.444], [5.302, 5.282, 10.614], [2.416, 7.548, 4.613], [8.526, 11.218, 0.859], [4.455, 6.537, 5.636], [1.523, 7.301, 7.017], [10.256, 1.43, 1.878], [0.422, 9.595, 4.378], [8.883, 4.484, 4.683], [7.763, 5.909, 6.597], [9.998, 9.779, 6.127], [6.843, 6.571, 8.942], [9.479, 8.035, 10.884], [8.404, 7.015, 4.335], [5.565, 7.505, 3.349], [1.913, 4.975, 5.215], [10.249, 0.006, 4.37], [9.855, 5.443, 11.091], [3.994, 5.396, 3.238], [0.794, 0.989, 9.83], [5.544, 1.151, 4.624], [6.606, 1.577, 7.771], [1.462, 3.996, 2.63], [9.582, 9.242, 3.473], [3.918, 9.628, 8.877], [3.217, 5.357, 7.526], [10.758, 2.716, 4.336], [4.375, 2.837, 7.374], [6.39, 5.301, 4.411], [6.62, 9.4, 1.839], [7.329, 11.604, 3.111]], "Si": [[9.976, 8.121, 9.357], [3.683, 11.116, 8.308], [9.005, 6.719, 0.115], [7.125, 10.923, 1.639], [8.064, 5.912, 8.147], [7.838, 5.665, 4.995], [10.48, 10.031, 4.591], [6.184, 6.592, 10.436], [0.67, 0.259, 8.361], [9.699, 3.305, 5.389], [3.195, 3.823, 7.941], [6.4, 11.385, 4.435], [2.208, 0.588, 2.233], [9.088, 1.147, 0.799], [2.569, 9.301, 1.427], [5.053, 6.212, 4.172], [4.521, 1.825, 3.568], [5.403, 9.024, 2.894], [5.001, 1.398, 7.778], [9.853, 10.38, 7.621]]}}, "run_times": ["melt and quench on the learned potential PET-MAD-S 1.6 (with VASP's single points, to correct its pressure), 6 runs (99 to 102 atoms): 6,963 to 11,593 s each on 4 vCPUs (AMD EPYC).", "r²SCAN+rVV10 relaxation in VASP, 6 runs (99 to 102 atoms): 659 to 1,186 s each on 16 vCPUs (AMD EPYC, Intel Xeon).", "r²SCAN response to a field in VASP, 4 runs (102 atoms): 1,620 to 4,015 s each on 16 vCPUs (AMD EPYC, Intel Xeon).", "r²SCAN response to a field in VASP (again, by damped steps, as the Born charges had missed their sum rule), 3 runs (102 atoms): 2,499 to 10,231 s each on 16 vCPUs (AMD EPYC).", "r²SCAN+rVV10 force constants in VASP, 4 runs (102 atoms): 1,161 to 5,220 s each on 16 vCPUs (AMD EPYC).", "r²SCAN+rVV10 elastic constants in VASP, 6 runs (99 to 102 atoms): 2,030 to 4,951 s each on 16 vCPUs (AMD EPYC).", "HSE06 levels in VASP, 4 runs (102 atoms): 236 to 367 s each on 16 vCPUs (AMD EPYC, Intel Xeon).", "r²SCAN optical spectrum in VASP, 4 runs (102 atoms): 607 to 1,151 s each on 16 vCPUs (AMD EPYC, Intel Xeon)."]}